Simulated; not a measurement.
{"formula": "RbCuPuBr6", "space_group": "C2/c", "property": "magnetic ground state among collinear orders", "method": {"name": "r²SCAN+U+rVV10 (U = 3 eV on Cu)", "program": "dft", "known_error": "It can choose the wrong order, or give one to a crystal that really has none, and on three antiferromagnets of divalent Cu in our tests, r²SCAN with a U made the strongest coupling 1.3 to 1.9 times the measured one."}, "notes": ["The moments are spins alone, and a site's is that within a sphere whose radius is about 0.4 of its atom's shortest bond.", "A label such as Br2 counts that element's sites, in the structure's order.", "The values with spin–orbit coupling rest on a further run, with no atom moved and the spins started along c. All the others leave it out. A small change in an actinide's spin doesn't show that the coupling matters little.", "The polarisation is averaged over about 0.1 eV.", "A partly filled 5f shell has several states in r²SCAN, and a calculation can end in one that is up to 0.1 eV per atom above the lowest, with another gap and another ranking of the magnetic orders. An order of the 5f electrons can distort a crystal far more here than it really does: in our tests it strained a cubic one by 3.5%.", "The moments on plutonium are the spins alone, without the orbital moment, which opposes the spin and is usually as large or larger. The real moments on plutonium, and their order, may be quite different, or they may vanish. With five 5f electrons plutonium's real moment is about 1 μB at most, and with six it is zero, so a larger spin here doesn't mean a larger real moment.", "The ground state's two gaps alone don't show whether spin–orbit coupling has inverted the bands."], "caution": "Some of these results are doubtful; see the notes after them.", "values": {"magnetic_order": "ferromagnetic", "kind_of_order_is_decided_in_this_method": false, "net_moment_μB_per_formula_unit": 4.0, "magnetisation_T": 0.15, "site_moments_μB": {"Cu": -0.21, "Pu": 4.3, "Br2": -0.05, "Br3": -0.06, "Br1": -0.04}, "spin_polarisation_at_fermi_level_percent": 100, "whole_band_gap_of_the_insulating_spin_eV": 2.45, "with_spin_orbit": {"sizes_of_spin_moments_μB": {"Cu": 0.1, "Pu": 3.96}, "net_spin_moment_μB_per_formula_unit": 3.85}, "without_it_on_the_same_k_points": {"sizes_of_spin_moments_μB": {"Cu": 0.21, "Pu": 4.3}, "net_spin_moment_μB_per_formula_unit": 4.0}, "list_of_orders_from_another_structure_or_filling": [{"order": "spins opposed in 2/3 of the Pu–Pu pairs at 7.01 Å and 1/3 at 8.52 Å", "energy_meV_per_magnetic_atom": -66}, {"order": "spins opposed in 2/3 of the Pu–Pu pairs at 7.01 Å and 2/3 at 8.52 Å", "energy_meV_per_magnetic_atom": -66}, {"order": "spins opposed in 2/3 of the Pu–Pu pairs at 7.01 Å and half at 8.52 Å", "energy_meV_per_magnetic_atom": -66}, {"order": "parallel spins", "energy_meV_per_magnetic_atom": 0}]}, "structure": {"cell": {"a": 6.76, "b": 12.592, "c": 14.796, "beta": 93.34}, "sites": [["Rb", "4a", 0, 0, 0], ["Cu", "4e", 0, 0.3321, 0.25], ["Pu", "4e", 0, 0.6674, 0.25], ["Br", "8f", 0.1365, 0.499, 0.6471], ["Br", "8f", 0.1729, 0.2016, 0.1299], ["Br", "8f", 0.1917, 0.1765, 0.6509]], "relaxed_in": "r²SCAN+U+rVV10 (U = 3 eV on Cu)", "starting_structure": "a calculated one from the Alexandria database"}, "ground_state": {"method": "r²SCAN+U+rVV10", "program": "dft", "energy_above_hull_meV_per_atom": 67}, "notes_on_the_results": {"notes": ["By their coarse meshes of k-points, the list's energies can be several meV off.", "The crystal's relaxation began in space group P-31c with 18 atoms in the primitive cell, and didn't keep that symmetry.", "The magnetic order is undecided, since the lowest states are too close to rank with confidence. One of them has opposed spins and no net moment, and the values are for another.", "This is the lowest state found from six collinear starts. The list's distances and energies, per Pu, are from rougher runs with fewer k-points, on the structure to which parallel spins first relaxed. With the two compared states relaxed and with the full k-points, the best other state (spins opposed in none of the pairs at 7.01 Å and all at 8.52 Å) lies 0.2 meV per Pu higher. The list leaves out further states, from 0.0 up.", "Parallel spins gain 122 meV per Pu by a distortion that changes the crystal's symmetry, to which an opposed order led, and the comparison allows for that. Much of that gain may come from another filling of the f orbitals, and not from the atoms' moves.", "The list is from before parallel spins gained 122 meV per Pu, so its differences hold much of that gain, and aren't couplings of the spins.", "The ground state's Fermi level lies about 0.2 eV above a gap of about 0.4 eV, with 2 electrons between them for every 18 atoms. It is a half-metal, with its gap in the minority spin. r²SCAN puts the filled 5f levels of plutonium too high and the empty ones too low, which can close a gap, and then makes its magnetic order and spin polarisation unreliable.", "The crystal comes out as a metal with its U, which suits insulators: a U favours moments, and an order of charges or orbitals that would open a gap can be missed."]}}